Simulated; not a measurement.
{"formula": "Y2NiGe", "space_group": "P2_1/m", "property": "relaxed structure and formation energy", "method": {"name": "r²SCAN", "program": "dft", "known_error": "On alloys and other crystals with few anions or none in our tests, it missed measured formation enthalpies by 0.05 eV per atom and volumes by 1.5% on average. Its competing phases and elements may have used one too. Put on one zero, their energies agreed within 0.13 meV per atom in nine of ten, but about one magnetic run in fifty ended in another state."}, "notes": ["A learned potential took the relaxation's first steps, and DFT finished it. No distortion of lower symmetry was looked for, except any that an order of spins or orbitals brings, so the crystal may be unstable against one.", "The hull is built from a list of measured and predicted phases of these elements, in the same method. Most of those were relaxed by a learned potential and then loosely by DFT, which in a few left the potential's cell as it was.", "In our tests the cohesive energies of 22 transition metals missed by 0.4 eV per atom on average, and a compound carries its elements' errors in proportion.", "The states at the Fermi level are averaged over about 0.1 eV.", "A label such as Y1 counts that element's sites, in the structure's order.", "The formation energy is relative to hcp Y (ferromagnetic in r²SCAN, unlike the real metal; the moments lower that metal by about 40 meV per Y atom), ferromagnetic fcc Ni and diamond Ge.", "Our list of phases has no other structure of this formula, so none was compared."], "structure": {"cell": {"a": 5.802, "b": 4.128, "c": 7.734, "beta": 110.16}, "sites": [["Y", "2e", 0.2219, 0.25, 0.4458], ["Y", "2e", 0.2241, 0.25, 0.9121], ["Ni", "2e", 0.6289, 0.25, 0.2829], ["Ge", "2e", 0.6603, 0.25, 0.791]], "relaxed_in": "r²SCAN", "before_relaxation": {"source": "a calculated one from the Alexandria database", "space_group": "P2_1/m", "cell": {"a": 5.818, "b": 4.15, "c": 7.753, "beta": 110.2}, "sites": [["Y", "2e", 0.2201, 0.25, 0.4442], ["Y", "2e", 0.2227, 0.25, 0.9123], ["Ni", "2e", 0.6307, 0.25, 0.2836], ["Ge", "2e", 0.6616, 0.25, 0.7912]]}}, "values": {"formation_energy_eV_per_atom": -0.724, "energy_above_hull_meV_per_atom": 35, "cohesive_energy_eV_per_atom": 4.92, "band_gap_eV": 0.0, "states_at_fermi_level_per_eV_per_atom": 0.26, "unenhanced_sommerfeld_coefficient_mJ_per_K2_per_mol_of_atoms": 0.61, "density_g_per_cm3": 5.9, "volume_Å3_per_atom": 21.73, "magnetic_order": "none", "dimensions_of_bonding": 3, "is_polar": false, "nearest_neighbours_Å": {"Ni–Ge": 2.6, "Y–Ni": 2.85}, "neighbours": {"Y1": "4 Ni (2 at 2.86, 1 at 3.04 and 1 at 3.23 Å), 3 Ge at 2.99 Å and 7 Y at 3.60 to 3.70 Å", "Y2": "3 Ni (2 at 2.85 and 1 at 3.02 Å), 4 Ge (3 at 2.99 and 1 at 3.08 Å) and 5 Y (1 at 3.60, 2 at 3.65 and 2 at 3.70 Å)", "Ni": "2 Ge at 2.60 Å and 7 Y at 2.85 to 3.23 Å", "Ge": "2 Ni at 2.60 Å (105° apart) and 7 Y (6 at 2.99 and 1 at 3.08 Å)"}, "lowest_mixture_of_other_formulas": [{"formula": "Y3NiGe2", "space_group": "Pnma", "share_of_atoms": 0.75, "formation_energy_eV_per_atom": -0.888, "structure_is_from": "the Materials Project"}, {"formula": "YNi", "space_group": "Pnma", "share_of_atoms": 0.25, "formation_energy_eV_per_atom": -0.374, "structure_is_from": "the Materials Project"}], "energy_above_that_mixture_meV_per_atom": 35}, "notes_on_the_results": {"notes": ["The relaxed crystal is itself among the listed phases, one from Alexandria.", "No lower state came from starting with parallel spins.", "It has no gap, as the valence and conduction bands overlap, by at least 0.67 eV."]}, "run_times": {"relaxation_and_ground_state": ["The learned potential PET-OMat, first guess at the structure, which DFT may not use (8 atoms): 9 s on 4 vCPUs (Intel Xeon).", "r²SCAN single point, 4 runs (8 atoms): from 15 s (200 k-points, light settings) to 30 s (200 k-points, spin-polarised, light settings) on 4 vCPUs (AMD EPYC), summing to 92 s.", "r²SCAN single point (8 atoms, 528 k-points): 12 s on 16 vCPUs (AMD EPYC).", "r²SCAN relaxation (8 atoms, 240 k-points, 5 steps): 14 s on 16 vCPUs (AMD EPYC).", "r²SCAN single point with band energies, 2 runs (8 atoms, 270 k-points): 12 s (bands at 366 k-points) and 31 s (bands at 1,244 k-points) on 16 vCPUs (AMD EPYC).", "r²SCAN single point with band energies, 2 runs (8 atoms, 270 k-points): 22 s (bands at 15 k-points) and 26 s (bands at 20 k-points) on 4 vCPUs (AMD EPYC).", "Together these used 28 vCPU-minutes."]}}